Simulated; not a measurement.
{"formula": "Y2O3", "space_group": "Pnma", "property": "point defect", "of": {"defect": "interstitial O"}, "method": {"name": "r²SCAN supercell at one k-point, searched from several starting structures in PBEsol, corrected for its size, and set against HSE06's band edges", "program": "VASP 6.6.1, with our DFT code for the band edges and the permittivity, and pydefect 0.10.1 for the correction", "known_error": "This sort of defect wasn't checked systematically, but donors' levels deeper than 0.1 eV were 0.4 eV from measured ones on average, and anion vacancies' 0.6 eV; formation energies were 0.5 eV off for Schottky and Frenkel pairs, nearly all in halides, and a like calculation of neutral oxygen vacancies was 0.8 eV off."}, "notes": ["Charges from 0 to −2 were calculated, in a supercell of 120 atoms whose images lie 11.6 Å apart. There, at one mean-value k-point, away from Γ, VASP relaxed eleven defect structures with PBEsol, and then, with r²SCAN, the best at each charge that the defect held. A relaxation stops, often at its first step in the second functional, once it is predicted to gain under 4 meV more in the first or 8 meV in the second, and that gain is counted. One that runs out of steps may have up to 50 meV left. The size correction (after Kumagai and Oba) uses a static permittivity of 20 to 31 by axis.", "Only its likeliest places were calculated, so a lower one may have been missed. Only the nearest neighbours are listed, so longer bonds may be left out. HSE06 often makes so wide a gap too narrow, by a few tenths of an eV or, in the widest, by over 2 eV, so levels may lie further from one edge or both than is given, and one just inside the true gap may be missed. The edges' error also passes into the formation energies of charged states, and of those with a shallow or localised carrier.", "The remaining notes are on the crystal's structure and ground state.", "The gap in r²SCAN is typically 20 to 30% too narrow, by our tests."], "caution": "Some of these results are doubtful; see the notes after them.", "values": {"host_band_gap_eV": 4.28, "stable_charges": [0, -2], "further_charges_may_be_stable": true, "transition_levels": [{"charges": "0/-2", "above_valence_band_eV": 1.71, "below_conduction_band_eV": 2.57}], "formation_energy_with_fermi_level_at_valence_band_top_eV": {"0": 2.51, "-2": 5.93}, "formation_energy_with_fermi_level_in_mid_gap_eV": 1.65, "growth_for_these_energies": {"favours_the_defect": "most", "chemical_potentials_from_elements_at_0_K_eV": {"O": -1.1}, "in_equilibrium_with": ["O₂ gas at 1000 K and 1 bar"]}, "opposite_growth": {"chemical_potentials_from_elements_at_0_K_eV": {"O": -6.28}, "in_equilibrium_with": ["elemental Y"], "adds_to_formation_energy_eV": 5.18}}, "structure": {"cell": {"a": 5.975, "b": 3.315, "c": 12.926}, "sites": [["Y", "4c", 0.1822, 0.25, 0.198], ["Y", "4c", 0.2594, 0.25, 0.9492], ["O", "4c", 0.0255, 0.25, 0.3916], ["O", "4c", 0.1287, 0.25, 0.7806], ["O", "4c", 0.3614, 0.25, 0.5631]], "relaxed_in": "r²SCAN", "starting_structure": "a calculated one from the Materials Cloud three-dimensional crystals database, as copied in the data set Massive Atomic Diversity"}, "ground_state": {"method": "r²SCAN", "program": "our DFT code", "energy_above_hull_meV_per_atom": 101, "magnetic_order": "none"}, "notes_on_the_results": {"notes": ["Aligned by the mean electrostatic potential, HSE06's valence-band top lies 0.76 eV below r²SCAN's, and its conduction-band bottom 0.21 eV above r²SCAN's, whose gap is 3.30 eV with the supercell's settings. Unless it is said below, a deep level stays put while those edges move, so its depth changes by that edge's shift.", "The level (0/−2) takes more than one electron at once, but there the charge −1 lies 0.09 eV higher with its hole self-trapped (and its self-interaction taken out), so near that a negative U isn't shown.", "At a charge of −2, it has 4 Y at 2.09 to 2.39 Å and 1 O at 2.50 Å, and one O atom has moved 1.5 Å away from it. At a charge of 0, it has 1 O at 1.47 Å, and one O atom has moved 0.7 Å away from it.", "From its element at 0 K, whatever else that would form, it costs 1.10 eV less.", "The following capture's numbers are only for information, and aren't settled, since one of its two states is never stable. At a charge of −1 the defect can capture an electron from the conduction-band bottom, which frees 2.66 eV. The atoms then move, by 7.0 amu^½ Å in mass-weighted distance, and give 1.44 eV to phonons, so the emission peaks at 1.22 eV. Of that relaxation, 0.30 eV is the correction for the cell's size, mostly for the ions' polarisation beyond it. The motion and its forces are only those within the cell. By the forces that set off that motion, the phonons' mean energy is 63 meV, and so the Huang–Rhys factor is 23. That makes the band 0.71 eV wide at half its height in the cold, and 0.77 eV at 300 K. The two states' parabolas cross 0.26 eV up, which is the classical barrier to capture without light. Any error in HSE06's gap passes into these energies. This capture is at the level (−1/−2), 1.62 eV above the valence-band top and 2.66 eV below the conduction-band bottom. That isn't among the levels above, since the state at a charge of −1 misses being stable by 0.09 eV where it comes nearest. In that state the hole traps itself. It is shared by two O, which close from 2.50 to 2.11 Å and hold 42% and 24% of its orbital. Farther out, one O at 2.66 Å moves most, by 1.08 Å.", "No run was made at a positive charge, since the search stops where PBEsol shows no level of the defect's own for more holes, so such a state isn't ruled out.", "With the Fermi level at the valence-band top, the formation energy is 4.31 eV at a charge of −1. By these runs that charge is never stable.", "O₂ is taken as no richer than at 1000 K and 1 bar, and all else is at 0 K. With the Fermi level less than 1.31 eV below the conduction-band bottom its energy is below zero, so it would form until it had pushed the Fermi level back.", "The remaining notes are on the crystal's structure and ground state.", "The crystal lies 101 meV per atom above another structure of this formula, a measured one (COD 1513300) in space group Ia-3."]}, "run_times": {"this_property": ["Our DFT code, r²SCAN single point (20 atoms, 36 k-points): 11 s on 4 vCPUs (AMD EPYC).", "Our DFT code, HSE06 single point with band energies (20 atoms, 24 k-points, bands at 2 k-points): 54 s on 16 vCPUs (AMD EPYC).", "Our DFT code, r²SCAN single point with band energies (20 atoms, 135 k-points, bands at 4 k-points): 18 s on 4 vCPUs (AMD EPYC).", "Our DFT code, r²SCAN DFPT Γ-point phonons, permittivity and Born charges with their ground state (20 atoms, 36 k-points, further k-points of its own for the field's response): 48 s on 16 vCPUs (AMD EPYC).", "pydefect, finite-size charge corrections, 17 runs: 2 to 5 s each on 4 vCPUs (AMD EPYC), summing to 50 s.", "Its runs, timed or not, include those on the perfect crystal, and any on an element, but not those behind its hull of competing phases."]}}